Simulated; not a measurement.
{"formula": "MnGa2O4", "space_group": "I-4", "property": "lattice thermal conductivity", "of": {"temperature_K": 600}, "method": {"name": "the phonons' Boltzmann equation with three-phonon, four-phonon and isotope scattering but none by spins, and wave-like tunnelling between branches, on forces from r²SCAN+U", "program": "The DFT code, phono3py 4.13 and FourPhonon 1.3, with our own scripts for the force constants", "known_error": "In our test of r²SCAN near 300 K on 44 crystals that are bonded in three dimensions, it lay typically 13% above single crystals' measured values and 50% above polycrystals', and one in ten was off by a factor of 2. None of those was a metal or a magnet, or held hydrogen."}, "notes": ["The crystal is taken as perfectly ordered, and any mixing of its elements on one kind of site, as in a solid solution, would usually lower the conductivity, and greatly if their masses differ widely.", "The conductivity is a mean over directions, for the perfect lattice as it is at 0 K, whether or not that survives to this temperature.", "The force constants were fitted to the forces in 100 randomly displaced supercells, with Born charges found by perturbation theory with PBEsol+U, on the crystal as relaxed in that, with a U of 3.9 eV on Mn.", "The strongest bonds set the cubic forces' share, which says little of a loosely held atom.", "The carriers' medians are weighted by the heat that each mode carries, and that of the free path needn't be the product of the other two. These medians follow whichever modes still carry the heat, so more scattering can raise them.", "Branches are counted from the lowest at each wavevector.", "The phonons' mesh has 1,694 wavevectors, and a listed mode's share of the heat is that of all its equivalent wavevectors together. The modes nearest Γ also stand for the longer waves that the mesh misses, so their shares, and those of the lowest frequencies, depend on the mesh. The four-phonon rates are sampled at random, so the lifetime and share of a mode that is scattered mostly that way can be far off.", "Tunnelling between branches is in the conductivity, and is left out of the shares of the heat and of the medians.", "An element's sites are numbered in the order in which the structure lists them.", "The heat capacity and the diffusivity too are the vibrations' alone.", "Wavevectors q are in the reciprocal axes of the conventional cell.", "The remaining notes are on the crystal's structure and ground state.", "In our tests on oxides of divalent Mn or Ni, the gap in r²SCAN with a U was mostly too narrow, by up to 1.8 eV.", "r²SCAN+U can choose the wrong magnetic order, or give one to a crystal that really has none."], "structure": {"cell": {"a": 4.754, "c": 8.41}, "sites": [["Mn", "2a", 0, 0, 0], ["Ga", "2b", 0, 0, 0.5], ["Ga", "2c", 0, 0.5, 0.25], ["O", "8g", 0.1971, 0.2638, 0.3826]], "relaxed_in": "r²SCAN+U (U = 1.7 eV on Mn)", "starting_structure": "a calculated one from the Open Quantum Materials Database"}, "values": {"conductivity_W_per_m_K": 6.6, "conductivity_by_axis_W_per_m_K": {"a": 5.9, "b": 5.9, "c": 8.1}, "isotopically_pure_conductivity_W_per_m_K": 6.6, "conductivity_in_100_nm_grains_W_per_m_K": 4.6, "conductivity_by_axis_within_one_100_nm_grain_W_per_m_K": {"a": 4.2, "b": 4.2, "c": 5.6}, "frequency_below_which_heat_is_carried_in_100_nm_grains_cm-1": {"50%": 74, "90%": 166}, "percent_of_heat_by_the_lowest_three_branches_in_100_nm_grains": 80, "lattice_thermal_diffusivity_mm2_per_s": 2.4, "isochoric_heat_capacity_MJ_per_m3_K": 2.81, "heat_carriers": {"median_free_path_nm": 30, "median_speed_km_per_s": 2.9, "median_lifetime_ps": 9.1, "percent_of_heat_capacity_that_carries_half_the_heat": 1.2}, "frequency_below_which_heat_is_carried_cm-1": {"50%": 64, "90%": 143}, "percent_of_heat_by_frequency_cm-1": {"0 to 25": 11, "25 to 50": 27, "50 to 75": 24, "75 to 100": 16, "100 to 125": 8, "125 to 150": 5, "150 to 175": 3, "175 to 200": 1, "200 to 225": 1, "over 225": 4}, "percent_of_heat_by_branch": {"1": 25, "2": 36, "3": 24, "4": 4, "5": 2, "6": 2, "7 to 21": 6}, "modes_that_carry_the_most_heat": [{"branch": 3, "at": "q = (1/11, 0, 1/7)", "equivalent_wavevectors": 8, "frequency_cm-1": 48, "speed_km_per_s": 5.5, "lifetime_ps": 20, "percent_of_heat": 3.1}, {"branch": 2, "at": "q = (1/11, 0, 0)", "equivalent_wavevectors": 4, "frequency_cm-1": 21, "speed_km_per_s": 3.1, "lifetime_ps": 96, "percent_of_heat": 3.0}, {"branch": 1, "at": "q = (1/11, 0, 0)", "equivalent_wavevectors": 4, "frequency_cm-1": 17, "speed_km_per_s": 2.9, "lifetime_ps": 97, "percent_of_heat": 2.6}, {"branch": 2, "at": "q = (1/11, 0, 1/7)", "equivalent_wavevectors": 8, "frequency_cm-1": 30, "speed_km_per_s": 3.5, "lifetime_ps": 42, "percent_of_heat": 2.5}, {"branch": 3, "at": "q = (1/11, 0, 0)", "equivalent_wavevectors": 4, "frequency_cm-1": 33, "speed_km_per_s": 5.0, "lifetime_ps": 26, "percent_of_heat": 2.1}, {"branch": 3, "at": "q = (1/11, 1/11, 1/7)", "equivalent_wavevectors": 8, "frequency_cm-1": 64, "speed_km_per_s": 5.6, "lifetime_ps": 14, "percent_of_heat": 2.0}, {"branch": 1, "at": "q = (0, 0, 1/7)", "equivalent_wavevectors": 2, "frequency_cm-1": 18, "speed_km_per_s": 3.2, "lifetime_ps": 130, "percent_of_heat": 1.7}, {"branch": 2, "at": "q = (0, 0, 1/7)", "equivalent_wavevectors": 2, "frequency_cm-1": 18, "speed_km_per_s": 3.2, "lifetime_ps": 130, "percent_of_heat": 1.7}], "heat_capacity_weighted_anharmonic_linewidth_percent_of_frequency": 2.4, "cubic_forces_at_classical_thermal_displacements_percent_of_harmonic": 25, "four_phonon_percent_of_heat_carrying_phonons_scattering": 16, "tunnelling_percent_of_conductivity": 3}, "ground_state": {"method": "r²SCAN+U", "program": "dft", "energy_above_hull_meV_per_atom": 113, "magnetic_order": "antiferromagnetic"}, "notes_on_the_results": {"notes": ["The forces are those of the antiferromagnetic state that was calculated, at 0 K. Its spins then have less symmetry than the crystal, so the fit averages the force constants over their domains, and misses the harmonic forces by 0.5%. Heat that the spins carry is left out, and so is their scattering of phonons. That scattering would lower the lattice's part, above all where the spins are disordered. In our test at 300 K, MnF₂, MnO and MnTe, and NiO and Fe₂O₃ with a U, came out at 0.7 to 1.4 times their measured conductivities, but Cr₂O₃ at 3.4 times.", "The conductivity would be 20% higher without four-phonon scattering, and 1% lower in the relaxation-time approximation.", "Our own correction for the longest sound waves, which phono3py's mesh samples poorly, gives 10% of the conductivity.", "The grains' walls are taken to scatter every phonon. The conductivity in grains includes 0.22 W/(m K) of tunnelling, which was calculated again with the walls' scattering added to the modes' widths. The values by axis within one grain include tunnelling.", "Tunnelling isn't calculated again for the mean values without four-phonon scattering and with one isotope of each element, but is held at 0.22 W/(m K).", "By the fitted force constants, the lowest optical mode at Γ is 149 cm⁻¹, moving the atoms mostly along c, with 67% of its kinetic energy on Mn and 28% on Ga (28% on Ga1); and the lowest mode of the waves that double the cell, at q = (1/2, 0, 1/2), is 49 cm⁻¹, with 51% of its kinetic energy on Ga (30% on Ga2 and 21% on Ga1), 31% on Mn and 18% on O. A mode can be low because its atoms are heavy, so these shares needn't show which atom is held most loosely.", "A separate calculation of its harmonic spectrum, by frozen waves, found no imaginary mode at its own wavevectors.", "The remaining notes are on the crystal's structure and ground state.", "The crystal lies 113 meV per atom above another structure of this formula, one built by analogy with a form of CoGa₂O₄, in space group Fd-3m."]}, "run_times": {"this_property": ["Drawing of randomly displaced supercells: 1 s on 4 vCPUs (AMD EPYC).", "r²SCAN+U single point, 104 runs (spin-polarised): from 8 s (42 atoms, 2×2×2 k-mesh) to 93 s (70 atoms, 18 k-points) on 16 vCPUs, summing to 56 min.", "PBEsol+U single point (14 atoms, 60 k-points, spin-polarised): 21 s on 4 vCPUs (Intel Xeon).", "PBEsol+U single point (14 atoms, 224 k-points, spin-polarised): 25 s on 16 vCPUs (Intel Xeon).", "PBEsol+U relaxation (14 atoms, 60 k-points, spin-polarised, 4 steps): 14 s on 16 vCPUs (Intel Xeon).", "PBEsol+U single point with band energies, 2 runs (14 atoms, 224 k-points, spin-polarised): 37 s (bands at 7 k-points) and 51 s (bands at 229 k-points) on 16 vCPUs (Intel Xeon).", "PBEsol+U DFPT permittivity and Born charges with their ground state (14 atoms, 90 k-points, further k-points of its own for the field's response, spin-polarised): 85 s on 16 vCPUs (Intel Xeon).", "phono3py and FourPhonon, phonon Boltzmann transport with three-phonon scattering and randomly sampled four-phonon processes, after a fit of force constants to given forces (7 atoms, 1,694 three-phonon q-points): 4.0 min on 16 vCPUs (AMD EPYC).", "Together these used 17 vCPU-hours."]}}